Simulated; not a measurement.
{"formula": "Sc4IrZn3", "space_group": "P4/mmm", "property": "optical response and colour of a metal", "method": {"name": "r²SCAN", "program": "dft", "known_error": "In our tests on 21 metals, its reflectance near 633 nm missed the measured one by 4 percentage points in the median, but by 19 to 28 in copper, TiN and AuAl₂, and in an earlier test by 38 in VN."}, "notes": ["The spectrum is that of independent particles, without local fields or spin–orbit coupling. The free electrons' damping isn't calculated, but taken as 0.1 eV. The transitions between bands are smeared by 0.1 eV, and their lifetimes, which would smooth peaks and dips, are left out.", "A reflectance is a flat surface's at normal incidence, and the colour is that of its mirror reflection in daylight. They and ε are means over polarisations. The film is free-standing and has that mean ε, and the sunlight is AM1.5G. The sphere is far smaller than the wavelength, and a value for a range is a mean over photon energy.", "These are the figures of the magnetic order that is given, and can change much with that order. The plasma energy and colour can be far off if the moments are false.", "The lowest plasmon is taken as the first energy at which ε₁ rises through zero with an ε₂ under 2, or under 5 if that zero is sharp. The strongest peak of energy loss can lie far higher. Over 8 eV ε₁ often grazes zero, so the plasmon can be many eV wide, and another zero could have counted. Its energy hasn't been tested against measurement."], "caution": "The crystal's structure or ground state is in some doubt; see the notes after the results.", "values": {"unscreened_plasma_energy_of_free_electrons_eV": 4.52, "least_unscreened_plasma_energy_over_polarisations_eV": 4.22, "polarisation_of_plasmon_and_onset": "none, as they are those of the mean ε", "lowest_plasmon_eV": 13.25, "interband_onset_eV": null, "reflectance_percent": {"450 nm": 44, "550 nm": 46, "633 nm": 52, "650 nm": 53}, "permittivity_at_633_nm": {"ε1": -1.7, "ε2": 16}, "interband_ε2": {"0.5 eV": 19, "0.75 eV": 12, "1 eV": 13, "1.25 eV": 14, "1.5 eV": 19, "2 eV": 15, "3 eV": 10, "5 eV": 11}, "plasmonic_quality_−ε1/ε2_at_633_nm": 0.11, "colour_CIELAB": {"L*": 74, "a*": 3, "b*": 4, "C*": 5}, "sunlight_absorbed_by_an_opaque_piece_percent": 47, "daylight_through_a_10_nm_film_percent": 32, "width_of_hyperbolic_range_eV": 0.0, "absorption_of_a_small_sphere_in_water_um2_per_um3": {"400 to 700 nm": 19, "700 to 1350 nm": 7.5}, "mean_interband_ε2_from_800_to_2500_nm": 14}, "structure": {"cell": {"a": 3.276, "c": 13.363}, "sites": [["Sc", "2g", 0, 0, 0.1179], ["Sc", "2g", 0, 0, 0.3727], ["Ir", "1c", 0.5, 0.5, 0], ["Zn", "1d", 0.5, 0.5, 0.5], ["Zn", "2h", 0.5, 0.5, 0.2471]], "relaxed_in": "r²SCAN", "starting_structure": "a guess, made by putting other elements into a known structure and scaling its cell"}, "ground_state": {"method": "r²SCAN", "program": "dft", "energy_above_hull_meV_per_atom": 18, "magnetic_order": "ferromagnetic", "kind_of_order_is_decided_in_this_method": false}, "notes_on_the_results": {"notes": ["The free electrons' plasma energy is 4.52 eV (4.7 across c and 4.2 along c). The mean ε₁ first rises through zero at 1.18 eV, but with an ε₂ of 14 that is too damped to count as a plasmon. The lowest zero that is sharp, or has little loss, is the plasmon at 13.25 eV.", "Up to 8 eV, the mean ε₂ of the transitions between bands has local peaks of 20 at 1.6 eV and 13 at 4.7 eV. It is already over 1 at 0.3 eV, the lowest energy that is looked at, so no onset is given. A clear window, in which it stays under 1 just above the plasmon, is looked for only where the plasmon lies under 5 eV.", "At 633 nm, depending on the polarisation, it reflects 51% across c and 54% along c, a contrast of 3 points.", "The absorption of a small sphere of it in water has no strong, clear peak between 0.5 and 5 eV, but rises to 48 μm² per μm³ by 5 eV. The sphere's plasmon needs ε₁ near −3.5 and a small ε₂.", "From 2.57 eV to 2.92 eV, ε₁ is negative for one polarisation and positive for another, and that is the widest of several such stretches. But to count as hyperbolic it has to be larger in size than ε₂ in both, and no such range is 0.05 eV wide. Within that stretch it comes nearest at 2.68 eV, where ε is 1.0 + 12i across c and −0.13 + 12i along c.", "The remaining notes are on the crystal's structure and ground state.", "Another structure of this formula, one from Alexandria in space group P4/mmm too but with its atoms arranged differently, lies 16 meV per atom below the crystal.", "The magnetic order is undecided, since the lowest states are too close to rank with confidence. DFT often gives a metal weak moments that the real one lacks, so this one's may not be real."]}, "run_times": {"this_property": ["r²SCAN single point with independent-particle optics (8 atoms, 676 k-points, 338-point k-mesh for the optics, 120 bands, k·p interpolation between the k-points, spin-polarised): 4.8 min on 4 vCPUs (Intel Xeon)."]}}